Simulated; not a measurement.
{"formula": "Na2Fe(SO4)2·4H2O", "space_group": "P2_1/c", "property": "refractive index and optical absorption", "method": {"name": "r²SCAN+U by independent particles, moved to HSE06's gap, without excitons, local fields, phonons or spin–orbit coupling", "program": "dft", "known_error": "We have no test on magnets, and in our tests on 54 other crystals with direct gaps over 1.2 eV, it missed the refractive index measured below the gap by 3% on average."}, "notes": ["In a magnet one shift for all transitions is crude, and those within an ion's own shell, which colour many such crystals, are missing.", "The onsets share the error of HSE06's gap. In our tests on 44 magnetic insulators of 3d metals, HSE06 missed the measured gap, mostly an edge of absorption, by 0.7 eV on average, and was usually too wide.", "Coordinates of k are in the reciprocal axes of the conventional cell.", "The remaining notes are on the crystal's structure and ground state.", "In our tests on oxides, the gap in r²SCAN with a U missed measured ones by 0.5 eV on average, and was about as often too wide as too narrow.", "r²SCAN+U can choose the wrong magnetic order, or give one to a crystal that really has none."], "caution": "The crystal's structure or ground state is in some doubt; see the notes after the results.", "structure": {"cell": {"a": 5.493, "b": 8.238, "c": 11.145, "beta": 99.56}, "sites": [["Na", "4e", 0.1202, 0.0722, 0.3642], ["Fe", "2a", 0, 0, 0], ["H", "4e", 0.2239, 0.6372, 0.339], ["H", "4e", 0.233, 0.0524, 0.8133], ["H", "4e", 0.2456, 0.7209, 0.0156], ["H", "4e", 0.3302, 0.7034, 0.6414], ["S", "4e", 0.376, 0.2138, 0.6345], ["O", "4e", 0.1256, 0.5371, 0.331], ["O", "4e", 0.1833, 0.7189, 0.5798], ["O", "4e", 0.2102, 0.0861, 0.5777], ["O", "4e", 0.3211, 0.1291, 0.0703], ["O", "4e", 0.3532, 0.2319, 0.7654], ["O", "4e", 0.3615, 0.6725, 0.8713]], "relaxed_in": "r²SCAN+U (U = 2.5 eV on Fe)", "starting_structure": "a measured one from the Crystallography Open Database"}, "values": {"refractive_index_at_long_wavelengths": 1.55, "electronic_permittivity": 2.39, "refractive_index_at_589_nm": 1.56, "refractive_index_at_589_nm_by_polarisation": {"at 40° from a": 1.55, "at 49° from c": 1.56, "along b": 1.56}, "birefringence_at_long_wavelengths": 0.013, "birefringence_at_589_nm": 0.014, "abbe_number": 72, "onset_of_direct_absorption_at_1_per_μm_eV": 6.29, "onset_above_band_gap_eV": 1.94, "onset_of_direct_absorption_at_10_per_μm_eV": 7.27, "direct_absorption_at_589_nm_per_μm": 0, "efficiency_of_an_ideal_solar_cell_0.5_μm_thick_by_direct_absorption_percent": 0.0}, "measured": ["Measured: refractive index 1.493 (at 589 nm, least principal value).", "Measured: refractive index 1.506 (at 589 nm, least principal value).", "Measured: refractive index 1.5 (at 589 nm, middle principal value).", "Measured: refractive index 1.516 (at 589 nm, greatest principal value)."], "ground_state": {"method": "r²SCAN+U", "program": "dft", "energy_above_hull_meV_per_atom": 0, "magnetic_order": "ferromagnetic", "kind_of_order_is_decided_in_this_method": false}, "notes_on_the_results": {"notes": ["Every transition is moved up by 0.69 eV, which makes the least direct gap 4.36 eV, as in HSE06. That is also its band gap, to within 0.02 eV.", "The transition across r²SCAN+U's least direct gap, at the zone-boundary point k = (0.5, 0, 0), is forbidden or nearly so: its Kane energy 2|p|²/m is under 0.01 eV. No transition at that point up to 3.0 eV higher has a mean Kane energy of 1 eV.", "Direct absorption that is under 1 per μm, but can still matter in a thick piece, begins at the least direct gap of 4.36 eV.", "Some polarisation reaches 1 per μm at 6.29 eV, and at 6.46 eV all of them do, a spread of 0.17 eV. The first polarisation lies along b and the last at 36° from c, 90° apart.", "Up to 11 eV, the mean ε₂, smoothed, has peaks of 0.25 at 6.4 eV, 0.38 at 7.3 eV and 3.1 at 10.5 eV.", "The remaining notes are on the crystal's structure and ground state.", "The magnetic order is undecided, since the lowest states are too close to rank with confidence."]}, "run_times": {"this_property": ["HSE06 single point with band energies (50 atoms, 18 k-points, bands at 6 k-points, spin-polarised): 2.4 min on 16 vCPUs (AMD EPYC).", "r²SCAN+U single point with independent-particle optics, 2 runs (50 atoms, 84 k-points, spin-polarised): 2.2 min (1 k-point for the optics, 86 empty bands) and 36 min (131 empty bands) on 16 vCPUs (AMD EPYC).", "Together these used 11 vCPU-hours."]}}